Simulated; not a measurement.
{"formula": "ZrRhIrSn", "space_group": "I-4m2", "property": "relaxed structure and formation energy", "method": {"name": "r²SCAN", "program": "our DFT code", "known_error": "On alloys and other crystals with few anions or none in our tests, it missed measured formation enthalpies by 0.05 eV per atom and volumes by 1.5% on average. Its competing phases and elements may have used any of our builds. Put on one zero, their energies agreed within 0.13 meV per atom in nine of ten, but about one magnetic run in fifty ended in another state."}, "notes": ["A learned potential took the relaxation's first steps, and DFT finished it. No distortion of lower symmetry was looked for, except any that an order of spins or orbitals brings, so the crystal may be unstable against one.", "The values with spin–orbit coupling rest on a further run, with no atom moved. All the others leave it out. In our tests on six compounds, our DFT code and VASP differed by 0.01 eV per atom on average in the coupling's effect on the formation energy.", "The hull is built from a list of measured and predicted phases of these elements, in the same method. Most of those were relaxed by a learned potential and then loosely by DFT, which in a few left the potential's cell as it was.", "In our tests the cohesive energies of 22 transition metals missed by 0.4 eV per atom on average, and a compound carries its elements' errors in proportion.", "The states at the Fermi level are averaged over about 0.1 eV.", "Our list of phases has no other structure of this formula, so none was compared.", "r²SCAN puts grey tin, the reference for Sn, about 0.1 eV per atom too far below white tin, the metal (against the real difference in Mehl et al., arXiv:2010.07168). So a metal's formation energy can be about 0.1 eV too high for each Sn atom, as our fit to measured intermetallics also finds, with a wide scatter. That changes its energy above the hull only where elemental Sn is a competing phase."], "structure": {"cell": {"a": 4.245, "c": 7.557}, "sites": [["Zr", "2a", 0, 0, 0], ["Rh", "2c", 0, 0.5, 0.25], ["Ir", "2d", 0, 0.5, 0.75], ["Sn", "2b", 0, 0, 0.5]], "relaxed_in": "r²SCAN", "before_relaxation": {"source": "a calculated one from the Alexandria database", "space_group": "I-4m2", "cell": {"a": 4.277, "c": 7.613}, "sites": [["Zr", "2a", 0, 0, 0], ["Rh", "2c", 0, 0.5, 0.25], ["Ir", "2d", 0, 0.5, 0.75], ["Sn", "2b", 0, 0, 0.5]]}}, "values": {"formation_energy_eV_per_atom": -0.768, "energy_above_hull_meV_per_atom": 36, "cohesive_energy_eV_per_atom": 6.15, "band_gap_eV": 0.0, "states_at_fermi_level_per_eV_per_atom": 0.19, "unenhanced_sommerfeld_coefficient_mJ_per_K2_per_mol_of_atoms": 0.44, "density_g_per_cm3": 12.32, "volume_Å3_per_atom": 17.02, "magnetic_order": "none", "formation_energy_with_spin_orbit_eV_per_atom": -0.757, "band_gap_with_spin_orbit_eV": 0.0, "states_at_fermi_level_with_spin_orbit_per_eV_per_atom": 0.18, "dimensions_of_bonding": 3, "is_polar": false, "nearest_neighbours_Å": {"Rh–Sn": 2.84, "Zr–Ir": 2.84, "Zr–Rh": 2.84}, "neighbours": {"Zr": "4 Rh at 2.84 Å, 4 Ir at 2.84 Å and 4 Sn at 3.00 Å [cuboctahedron]", "Rh": "4 Zr at 2.84 Å, 4 Sn at 2.84 Å and 4 Ir at 3.00 Å [cuboctahedron]", "Ir": "4 Zr at 2.84 Å, 4 Sn at 2.84 Å and 4 Rh at 3.00 Å [cuboctahedron]", "Sn": "4 Rh at 2.84 Å, 4 Ir at 2.84 Å and 4 Zr at 3.00 Å [cuboctahedron]"}, "lowest_mixture_of_other_formulas": [{"formula": "Zr2Rh3Sn2", "space_group": "R3m", "share_of_atoms": 0.503, "formation_energy_eV_per_atom": -0.867, "structure_is_by_analogy": true}, {"formula": "Zr2Ir5Sn", "space_group": "Pbam", "share_of_atoms": 0.384, "formation_energy_eV_per_atom": -0.793, "structure_is_by_analogy": true}, {"formula": "Rh5Sn7", "space_group": "I4mm", "share_of_atoms": 0.082, "formation_energy_eV_per_atom": -0.453, "structure_is_by_analogy": true}, {"formula": "ZrIrSn", "space_group": "P-62c", "share_of_atoms": 0.031, "formation_energy_eV_per_atom": -0.832, "structure_is_from": "the Materials Project"}], "energy_above_that_mixture_meV_per_atom": 36}, "notes_on_the_results": {"notes": ["The formation energy is relative to ω-Zr (lower in r²SCAN than its usual form), fcc Rh, fcc Ir and grey Sn.", "No lower state came from starting with parallel spins.", "It has no gap, as the valence and conduction bands overlap, by at least 0.46 eV.", "With spin–orbit coupling it has no gap, as the valence and conduction bands overlap by at least 0.46 eV. Without it there is none, as they overlap by at least 0.46 eV. The two overlaps come from different k-points, so a change in them needn't all be the coupling's."]}, "run_times": {"relaxation_and_ground_state": ["The learned potential PET-MAD, first guess at the structure, which DFT may not use (4 atoms): 9 s on 4 vCPUs (AMD EPYC).", "Our DFT code, r²SCAN single point, 4 runs (4 atoms): from 7 s (432 k-points, light settings) to 11 s (432 k-points, spin-polarised, light settings) on 4 vCPUs (AMD EPYC), summing to 37 s.", "Our DFT code, r²SCAN relaxation (4 atoms, 600 k-points, 6 steps): 17 s on 4 vCPUs (AMD EPYC).", "Our DFT code, r²SCAN relaxation (4 atoms, 3,456 k-points, 4 steps): 12 s on 16 vCPUs (AMD EPYC).", "Our DFT code, r²SCAN single point with band energies, 3 runs (4 atoms, 9×9×9 k-mesh): from 11 s (bands at 48 k-points) to 18 s (bands at 301 k-points) on 4 vCPUs (AMD EPYC), summing to 40 s.", "Our DFT code, r²SCAN single point with band energies (4 atoms, 9×9×9 k-mesh, bands at 917 k-points): 10 s on 16 vCPUs (AMD EPYC).", "Our DFT code, r²SCAN single point with density of states (4 atoms, 2,025 k-points): 21 s on 4 vCPUs (AMD EPYC).", "Our DFT code, r²SCAN+SOC single point with density of states (4 atoms, 2,025 k-points): 18 s on 16 vCPUs (AMD EPYC).", "Our DFT code, r²SCAN+SOC single point with band energies (4 atoms, 2,025 k-points, bands at 11 k-points): 13 s on 16 vCPUs (AMD EPYC).", "Together these used 22 vCPU-minutes."]}}